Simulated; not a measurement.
{"formula": "BaCu2In5", "space_group": "Immm", "property": "Bader charges", "method": {"name": "r²SCAN, with Bader's analysis of the density", "program": "our DFT code", "known_error": "In our tests on over 100 crystals, our DFT code's and VASP's mean charges of an element differed by 0.01 e in the median, and by about 0.3 e at most, in perchlorates, where our DFT code's match a calculation with all the electrons."}, "notes": ["A Bader charge is not an oxidation state: in a salt it's usually smaller, and in an alloy it also counts how the atoms share the space.", "Our own script averages the atoms' charges, and gives any maximum of the density on a bond between two like atoms of a non-metal or metalloid to those atoms.", "Electrons between the atoms, as in an electride, count as an atom's unless the density has a maximum there."], "structure": {"cell": {"a": 4.473, "b": 7.797, "c": 10.886}, "sites": [["Ba", "2a", 0, 0, 0], ["Cu", "4j", 0.5, 0, 0.2615], ["In", "2d", 0.5, 0, 0.5], ["In", "8l", 0, 0.1941, 0.3448]], "relaxed_in": "r²SCAN", "starting_structure": "a calculated one from the Alexandria database"}, "values": {"mean_charges_e": {"Ba": 1.24, "Cu": -0.46, "In": -0.06}, "mean_basin_volumes_Å3": {"Ba": 28.4, "Cu": 18.1, "In": 25.1}}, "ground_state": {"method": "r²SCAN", "program": "our DFT code", "energy_above_hull_meV_per_atom": 38, "magnetic_order": "none"}, "notes_on_the_results": {"notes": ["The remaining notes are on the crystal's structure and ground state.", "The crystal's relaxation began in space group C2/m with 8 atoms in the primitive cell, and ended within 0.03 Å of the higher symmetry of space group Immm."]}, "run_times": {"this_property": ["Our DFT code, r²SCAN single point with Bader charges (8 atoms, 539 k-points): 16 s on 16 vCPUs (AMD EPYC)."]}}